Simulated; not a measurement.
{"formula": "Ti3ZnAl2", "space_group": "P4/mmm", "property": "magnetic moments under pressure", "method": {"name": "r²SCAN, from cells of slightly less and more volume with the shape and atoms relaxed, at 0 K", "program": "dft", "known_error": "In our tests of r²SCAN on three strongly magnetic metals, the net moment's fall with pressure was within 12% of the measured one in two of them, but three times too small in YFe₂, and in 29 crystals whose d ln m/d ln V was 1 or more, another meta-GGA found no magnetic order in half, and typically differed by a factor of two in the rest."}, "notes": ["The remaining notes are on the crystal's structure and ground state.", "r²SCAN can give a metal moments that are too large, or that the real one lacks, and can choose the wrong order."], "caution": "The crystal's structure or ground state is in some doubt; see the notes after the results.", "structure": {"cell": {"a": 2.808, "c": 12.094}, "sites": [["Ti", "1a", 0, 0, 0], ["Ti", "2g", 0, 0, 0.3382], ["Zn", "1d", 0.5, 0.5, 0.5], ["Al", "2h", 0.5, 0.5, 0.1682]], "relaxed_in": "r²SCAN", "starting_structure": "a calculated one from the Alexandria database"}, "values": {"log_moment_slope_with_log_volume": 0.84, "hydrostatic_bulk_modulus_GPa": 118}, "ground_state": {"method": "r²SCAN", "program": "dft", "energy_above_hull_meV_per_atom": 0, "magnetic_order": "ferromagnetic", "kind_of_order_is_decided_in_this_method": false}, "notes_on_the_results": {"notes": ["With 2% less and more volume (steps of 0.02 in ln V), and the shape and atoms relaxed, in the same magnetic order, the pressure changes by +2.45 and −2.26 GPa, which is a bulk modulus of 118 GPa. Each 1% of volume changes a by 0.33% and c by 0.33%.", "The integral of the spin density's size, which is 0.35 μB per atom, changes by −1.60% when squeezed and by +1.75% when stretched, so d ln m/d ln V is 0.84. The net moment changes by −0.007 and +0.007 μB per formula unit.", "The remaining notes are on the crystal's structure and ground state.", "The magnetic order is undecided, since the lowest states are too close to rank with confidence."]}, "run_times": {"this_property": ["r²SCAN relaxation in a fixed cell, 7 runs (6 atoms, 900 k-points, spin-polarised): from 12 s (2 steps) to 17 s (4 steps) on 16 vCPUs, summing to 99 s."]}}